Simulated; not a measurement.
{"formula": "SrY2CrN4", "space_group": "Cmcm", "property": "relaxed structure and formation energy", "method": {"name": "r²SCAN", "program": "dft", "known_error": "On magnetic metals in our tests, it missed measured formation enthalpies by 0.08 eV per atom and volumes by 2% on average. Its competing phases and elements may have used any of our builds. Put on one zero, their energies agreed within 0.13 meV per atom in nine of ten, but about one magnetic run in fifty ended in another state."}, "notes": ["A learned potential took the relaxation's first steps, and DFT finished it. No distortion of lower symmetry was looked for, except any that an order of spins or orbitals brings, so the crystal may be unstable against one.", "The hull is built from a list of measured and predicted phases of these elements, in the same method. Most of those were relaxed by a learned potential and then loosely by DFT, which in a few left the potential's cell as it was.", "In our tests the cohesive energies of 22 transition metals missed by 0.4 eV per atom on average, and a compound carries its elements' errors in proportion.", "The states at the Fermi level are averaged over about 0.1 eV.", "A label such as N1 counts that element's sites, in the structure's order.", "Our list of phases has no other structure of this formula, so none was compared.", "r²SCAN can give a metal moments that are too large, or that the real one lacks, and can choose the wrong order."], "caution": "Some of these results are doubtful; see the notes after them.", "structure": {"cell": {"a": 3.423, "b": 11.831, "c": 11.672}, "sites": [["Sr", "4c", 0, 0.0956, 0.25], ["Y", "8f", 0, 0.3698, 0.0407], ["Cr", "4c", 0, 0.8271, 0.25], ["N", "4a", 0, 0, 0], ["N", "4c", 0, 0.4061, 0.25], ["N", "8f", 0, 0.2592, 0.6235]], "relaxed_in": "r²SCAN", "before_relaxation": {"source": "a calculated one from the Alexandria database", "space_group": "Cmcm", "cell": {"a": 3.439, "b": 11.911, "c": 11.736}, "sites": [["Sr", "4c", 0, 0.0913, 0.25], ["Y", "8f", 0, 0.37, 0.0418], ["Cr", "4c", 0, 0.8238, 0.25], ["N", "4a", 0, 0, 0], ["N", "4c", 0, 0.4032, 0.25], ["N", "8f", 0, 0.2598, 0.623]]}}, "values": {"formation_energy_eV_per_atom": -1.396, "energy_above_hull_meV_per_atom": 102, "cohesive_energy_eV_per_atom": 5.48, "band_gap_eV": 0.0, "states_at_fermi_level_per_eV_per_atom": 0.19, "unenhanced_sommerfeld_coefficient_mJ_per_K2_per_mol_of_atoms": 0.45, "density_g_per_cm3": 5.25, "volume_Å3_per_atom": 14.77, "magnetic_order": "antiferromagnetic", "kind_of_order_is_decided_in_this_method": false, "net_moment_μB_per_formula_unit": 0.0, "dimensions_of_bonding": 3, "is_polar": false, "nearest_neighbours_Å": {"Cr–N": 1.8, "Y–N": 2.32, "Sr–N": 2.82}, "neighbours": {"Sr": "8 N (2 at 2.82, 4 at 2.84 and 2 at 3.13 Å) [1 more N at 3.67 Å]", "Y": "6 N at 2.32 to 2.49 Å, 2 Cr at 3.03 Å and 5 Y (1 at 3.22, 2 at 3.42 and 2 at 3.45 Å) [YN₆ octahedron, angles 74 to 102°]", "Cr": "4 N (2 at 1.80 and 2 at 1.95 Å) and 4 Y at 3.03 Å [CrN₄ tetrahedron, angles 106 to 123°]", "N1": "4 Y at 2.35 Å and 2 Sr at 3.13 Å", "N2": "2 Cr at 1.95 Å (123° apart), 2 Y at 2.48 Å and 2 Sr at 2.82 Å", "N3": "1 Cr at 1.80 Å, 3 Y (1 at 2.32 and 2 at 2.49 Å) and 2 Sr at 2.84 Å"}, "shortest_distances_of_other_pairs_Å": {"Sr–Cr": 3.18, "Sr–Sr": 3.42, "Cr–Cr": 3.42, "Sr–Y": 3.82}, "lowest_mixture_of_other_formulas": [{"formula": "YN", "space_group": "Fm-3m", "share_of_atoms": 0.5, "formation_energy_eV_per_atom": -1.959, "structure_is_from": "the Materials Project"}, {"formula": "Sr2CrN3", "space_group": "P-1", "share_of_atoms": 0.375, "formation_energy_eV_per_atom": -1.094}, {"formula": "CrN", "space_group": "Fm-3m", "share_of_atoms": 0.125, "formation_energy_eV_per_atom": -0.862, "structure_is_from": "the Materials Project"}], "energy_above_that_mixture_meV_per_atom": 102}, "notes_on_the_results": {"notes": ["Through its 8 N, Sr shares faces with 2 Sr, edges with 10 Y and 3 Cr, and corners with 2 Sr, 4 Y and 2 Cr. Through its 6 N, Y shares edges with 5 Sr, 5 Y and 2 Cr, and corners with 2 Sr, 3 Y (Y–N–Y 160 to 180°) and 1 Cr. Through its 4 N, Cr shares edges with 3 Sr and 4 Y, and corners with 2 Sr, 2 Y and 2 Cr (Cr–N–Cr 123°).", "The formation energy is relative to fcc Sr (ferromagnetic in r²SCAN, unlike the real metal; the moments lower that metal by about 8 meV per Sr atom), hcp Y (ferromagnetic in r²SCAN, unlike the real metal; the moments lower that metal by about 40 meV per Y atom), antiferromagnetic bcc Cr and N₂ molecules.", "The magnetic order is undecided, since the lowest states are too close to rank with confidence.", "It has no gap, as the valence and conduction bands overlap, by at least 0.25 eV.", "Its bands, in r²SCAN, touch or overlap only slightly, and that functional can close a real gap."]}, "run_times": {"relaxation_and_ground_state": ["The learned potential PET-OMat, first guess at the structure, which DFT may not use (16 atoms): 9 s on 4 vCPUs (AMD EPYC).", "r²SCAN single point, 2 runs (16 atoms): 15 s (180 k-points, light settings) and 18 s (48 k-points, spin-polarised) on 4 vCPUs.", "r²SCAN single point, 22 runs (spin-polarised): from 9 s (16 atoms, 180 k-points, light settings) to 71 s (64 atoms, 48 k-points, light settings) on 16 vCPUs (AMD EPYC), summing to 9.9 min.", "r²SCAN relaxation (16 atoms, 192 k-points, spin-polarised, 6 steps): 29 s on 16 vCPUs (AMD EPYC).", "r²SCAN single point with band energies, 3 runs (32 atoms, 240 k-points, spin-polarised): from 70 s (bands at 15 k-points) to 1.8 min (bands at 107 k-points) on 16 vCPUs (AMD EPYC), summing to 4.4 min.", "Together these used 4.0 vCPU-hours."]}}